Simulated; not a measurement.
{"formula": "K2Li2PaSe4", "space_group": "C2/m", "property": "band gap and magnetic moments under pressure", "method": {"name": "r²SCAN+rVV10, from cells of slightly less and more volume with the shape and atoms relaxed, at 0 K", "program": "dft", "known_error": "In our tests of r²SCAN on nine mostly stiff crystals without moments, the gap's dE/d ln V was on average 1.0 eV from the measured one and its dE/dP 7 meV per GPa, though a soft crystal's error per GPa can be many times that, and those tests say nothing of a magnet's slopes."}, "notes": ["The slopes leave out spin–orbit coupling, which can change them.", "The remaining notes are on the crystal's structure and ground state.", "Few compounds of Pa have been made, so a missing competing phase is likelier than usual.", "A partly filled 5f shell has several states in r²SCAN, and a calculation can end in one that is up to 0.1 eV per atom above the lowest, with another gap and another ranking of the magnetic orders.", "r²SCAN puts the filled 5f levels of protactinium too high and the empty ones too low, so the real gap may be much wider than r²SCAN's.", "With spin–orbit coupling a gap in r²SCAN+rVV10 is usually too narrow, so it needn't be nearer the real one than the gap without.", "r²SCAN+rVV10 can choose the wrong magnetic order, or give one to a crystal that really has none."], "caution": "Some of these results are doubtful; see the notes after them.", "structure": {"cell": {"a": 15.361, "b": 4.246, "c": 7.719, "beta": 110.54}, "sites": [["K", "4i", 0.1384, 0, 0.5634], ["Li", "4i", 0.3169, 0, 0.0101], ["Pa", "2a", 0, 0, 0], ["Se", "4i", 0.1979, 0, 0.1778], ["Se", "4i", 0.4833, 0, 0.2401]], "relaxed_in": "r²SCAN+rVV10", "starting_structure": "a calculated one from the Alexandria database"}, "values": {"gap_slope_with_pressure_meV_per_GPa": -27.0, "gap_slope_with_log_volume_eV": 0.87, "least_direct_gap_slope_with_log_volume_eV": 0.87, "log_moment_slope_with_log_volume": 0.13, "hydrostatic_bulk_modulus_GPa": 32.0}, "ground_state": {"method": "r²SCAN+rVV10", "program": "dft", "energy_above_hull_meV_per_atom": 3, "band_gap_eV": 0.86, "band_gap_with_spin_orbit_eV": 0.72, "magnetic_order": "antiferromagnetic"}, "notes_on_the_results": {"notes": ["With 2% less and more volume (steps of 0.02 in ln V), and the shape and atoms relaxed, in the same magnetic order, the pressure changes by +0.67 and −0.61 GPa, which is a bulk modulus of 32.0 GPa. Each 1% of volume changes a by 0.30%, b by 0.28% and c by 0.43%, and the angles too.", "The r²SCAN+rVV10 gap changes by −18 meV when squeezed and by +17 meV when stretched, so dE/d ln V is 0.87 eV and dE/dP is −27.0 meV per GPa.", "The gap stays direct, so the least direct gap has nearly the same slope.", "The integral of the spin density's size, which is 0.14 μB per atom, changes by −0.27% when squeezed and by +0.26% when stretched, so d ln m/d ln V is 0.13.", "A slope of under 1 eV in the volume is within the method's error, so even its sign is unsure.", "The remaining notes are on the crystal's structure and ground state.", "The ground state's moments on protactinium are the spins alone, without the orbital moments that spin–orbit coupling brings. The real moments on protactinium, and their order, may be quite different, or they may vanish."]}, "run_times": {"this_property": ["r²SCAN+rVV10 relaxation in a fixed cell, 9 runs (18 atoms, 100 k-points, spin-polarised): from 1.7 min (1 step) to 6.8 min (5 steps) on 16 vCPUs (Intel Xeon), summing to 41 min.", "r²SCAN+rVV10 single point with band energies, 3 runs (18 atoms, 100 k-points, spin-polarised): from 27 s (bands at 51 k-points) to 79 s (bands at 55 k-points) on 16 vCPUs, summing to 2.5 min.", "Together these used 11 vCPU-hours."]}}